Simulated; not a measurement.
{"formula": "SrCa2Pd", "space_group": "Cmcm", "property": "optical response and colour of a metal", "method": {"name": "r²SCAN", "program": "dft", "known_error": "In our tests on 21 metals, its reflectance near 633 nm missed the measured one by 4 percentage points in the median, but by 19 to 28 in copper, TiN and AuAl₂, and in an earlier test by 38 in VN."}, "notes": ["The spectrum is that of independent particles, without local fields or spin–orbit coupling. The free electrons' damping isn't calculated, but taken as 0.1 eV. The transitions between bands are smeared by 0.1 eV, and their lifetimes, which would smooth peaks and dips, are left out.", "A reflectance is a flat surface's at normal incidence, and the colour is that of its mirror reflection in daylight. They and ε are means over polarisations. The film is free-standing and has that mean ε, and the sunlight is AM1.5G. The sphere is far smaller than the wavelength, and a value for a range is a mean over photon energy.", "Local fields would change ε most for light polarised perpendicular to its layers.", "The lowest plasmon is taken as the first energy at which ε₁ rises through zero with an ε₂ under 2, or under 5 if that zero is sharp. The strongest peak of energy loss can lie far higher."], "structure": {"cell": {"a": 4.197, "b": 13.276, "c": 9.77}, "sites": [["Sr", "4c", 0, 0.076, 0.25], ["Ca", "8f", 0, 0.3475, 0.0691], ["Pd", "4c", 0, 0.752, 0.25]], "relaxed_in": "r²SCAN", "starting_structure": "a calculated one from the Alexandria database"}, "values": {"unscreened_plasma_energy_of_free_electrons_eV": 2.6, "least_unscreened_plasma_energy_over_polarisations_eV": 2.29, "polarisation_of_plasmon_and_onset": "along b", "lowest_plasmon_eV": 5.84, "interband_onset_eV": null, "reflectance_percent": {"450 nm": 47, "550 nm": 64, "633 nm": 70, "650 nm": 70}, "permittivity_at_633_nm": {"ε1": -8.7, "ε2": 6.7}, "interband_ε2": {"0.5 eV": 74, "0.75 eV": 50, "1 eV": 31, "1.25 eV": 21, "1.5 eV": 13, "2 eV": 6.2, "3 eV": 3.6, "5 eV": 2.7}, "plasmonic_quality_−ε1/ε2_at_633_nm": 1.3, "colour_CIELAB": {"L*": 84, "a*": -2, "b*": 16, "C*": 16}, "sunlight_absorbed_by_an_opaque_piece_percent": 34, "daylight_through_a_10_nm_film_percent": 55, "width_of_hyperbolic_range_eV": 0.0, "absorption_of_a_small_sphere_in_water_um2_per_um3": {"400 to 700 nm": 51, "700 to 1350 nm": 6.2}, "mean_interband_ε2_from_800_to_2500_nm": 35}, "ground_state": {"method": "r²SCAN", "program": "dft", "energy_above_hull_meV_per_atom": 21, "magnetic_order": "none"}, "notes_on_the_results": {"notes": ["The free electrons' plasma energy is 2.60 eV (2.5 along a, 2.9 along b and 2.3 along c). The plasmon is given for light polarised along b, where the crystal conducts best. With the transitions between bands, the lowest plasmon lies at 5.84 eV, where that polarisation's ε₁ rises through zero and ε₂, with the free electrons' part, is 1.9. By axis, the lowest plasmons are: 6.20 eV along a, 5.84 eV along b and none under 8 eV (a zero at 0.30 eV is too damped) along c.", "Up to 8 eV, the mean ε₂ of the transitions between bands has a local peak of 4.2 at 3.5 eV. For light polarised along b, the ε₂ of the transitions between bands is already over 1 at 0.3 eV, the lowest energy that is looked at, so no onset is given. A clear window, in which it stays under 1 just above the plasmon, is looked for only where the plasmon lies under 5 eV.", "At 633 nm, depending on the polarisation, it reflects 66% along a, 71% along b and 73% along c, a contrast of 8 points by the unrounded values.", "Between 0.5 and 5 eV, a small sphere of it in water absorbs with its most prominent peak at 2.68 eV, where its cross-section for each volume is 82 μm² per μm³ and ε is −3.4 + 2.7i for the polarisation that absorbs most. The sphere's plasmon needs ε₁ near −3.5 and a small ε₂.", "From 5.85 eV to 6.51 eV, ε₁ is negative for one polarisation and positive for another, and that is the widest of several such stretches. But to count as hyperbolic it has to be larger in size than ε₂ in both, and no such range is 0.05 eV wide. Within that stretch it comes nearest at 6.32 eV, where ε is 0.23 + 1.8i along a, 0.11 + 2.1i along b and −0.35 + 1.5i along c."]}, "run_times": {"this_property": ["r²SCAN single point with independent-particle optics (8 atoms, 288 k-points, 144-point k-mesh for the optics, 162 bands, k·p interpolation between the k-points): 2.6 min on 4 vCPUs (AMD EPYC)."]}}